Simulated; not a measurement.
{"formula": "InSnF4", "space_group": "P-1", "property": "effective masses", "method": {"name": "r²SCAN without spin–orbit coupling or phonons, as the bare bands' conductivity masses, averaged over each edge's carriers at 300 K", "program": "The DFT code and BoltzTraP2 26.3.1", "known_error": "In our tests against HSE06 with spin–orbit coupling, r²SCAN's mean masses were 8% off for the electrons of 12 semiconductors and 13% off for the holes of nine, which were mostly too light."}, "notes": ["A carrier's mass is the harmonic mean over directions.", "The distance to the next band is the least at one k-point, among the states within 0.1 eV of the edge.", "Coordinates of k are in the reciprocal axes of the conventional cell.", "The remaining notes are on the crystal's structure and ground state.", "The gap of a halide in r²SCAN is typically 25 to 35% too narrow, by our tests."], "values": {"electron_mass_mₑ": 1.3, "electron_masses_by_direction_mₑ": {"at 13° from [110]": 0.83, "at 4° from [011]": 1.2, "at 19° from [1−11]": 3.7}, "electron_density_of_states_mass_mₑ": 3.8, "effective_density_of_conduction_states_at_300_K_per_cm3": 1.8e+20, "conduction_bottom_at": "near k = (0.39, 0.06, 0.21)", "distance_to_the_next_conduction_band_eV": 0.78, "hole_mass_mₑ": 1.4, "hole_masses_by_direction_mₑ": {"at 6° from b": 0.72, "at 7° from a": 1.5, "at 5° from the normal to the ab plane": 7.9}, "hole_density_of_states_mass_mₑ": 1.8, "effective_density_of_valence_states_at_300_K_per_cm3": 6.1e+19, "valence_top_at": "zone-boundary point k = (0, 0, 0.5)", "distance_to_the_next_valence_band_eV": 0.8}, "structure": {"cell": {"a": 5.456, "b": 6.202, "c": 7.318, "alpha": 108.04, "beta": 109.9, "gamma": 89.62}, "sites": [["In", "2i", 0.2447, 0.7127, 0.499], ["Sn", "1a", 0, 0, 0], ["Sn", "1e", 0.5, 0.5, 0], ["F", "2i", 0.023, 0.9467, 0.7265], ["F", "2i", 0.1803, 0.4693, 0.6807], ["F", "2i", 0.1921, 0.3083, 0.0917], ["F", "2i", 0.3374, 0.8709, 0.0871]], "relaxed_in": "r²SCAN", "starting_structure": "a calculated one from the Alexandria database"}, "ground_state": {"method": "r²SCAN", "program": "dft", "energy_above_hull_meV_per_atom": 139, "magnetic_order": "none"}, "run_times": {"this_property": ["r²SCAN single point with band energies, 5 runs (12 atoms, 48 k-points): from 9 s (bands at 261 k-points) to 15 s (bands at 320 k-points) on 16 vCPUs (AMD EPYC), summing to 58 s.", "r²SCAN single point with band energies (12 atoms, 48 k-points, bands at 1 k-point): 8 s on 4 vCPUs (AMD EPYC).", "BoltzTraP2, band interpolation and Boltzmann transport (12 atoms, 2 bands, 650 irreducible k-points): 11 s on 4 vCPUs (AMD EPYC).", "Together these used 17 vCPU-minutes."]}}